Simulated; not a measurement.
{"formula": "C12H16Br2", "space_group": "P2_1/c", "property": "band gap", "method": {"name": "HSE06, without phonons or spin–orbit coupling, but for the values that name the coupling", "program": "dft", "known_error": ""}, "notes": ["Coordinates of k are in the reciprocal axes of the conventional cell."], "structure": {"cell": {"a": 7.889, "b": 4.267, "c": 16.49, "beta": 94.16}, "sites": [["C", "4e", 0.0549, 0.0469, 0.4212], ["C", "4e", 0.0959, 0.6848, 0.0552], ["C", "4e", 0.1046, 0.0897, 0.3355], ["C", "4e", 0.1537, 0.6338, 0.9776], ["C", "4e", 0.1935, 0.6027, 0.6124], ["C", "4e", 0.3216, 0.73, 0.4579], ["H", "4e", -0.0077, 0.0927, 0.2928], ["H", "4e", 0.1172, 0.4897, 0.656], ["H", "4e", 0.1867, 0.5984, 0.8171], ["H", "4e", 0.1736, 0.3091, 0.3273], ["H", "4e", 0.267, 0.0725, 0.0828], ["H", "4e", 0.3123, 0.4779, 0.4458], ["H", "4e", 0.3719, 0.6598, 0.9052], ["H", "4e", 0.416, 0.7605, 0.509], ["Br", "4e", 0.3696, 0.6641, 0.1832]], "relaxed_in": "r²SCAN+rVV10", "starting_structure": "a measured one from the Crystallography Open Database"}, "values": {"band_gap_eV": 3.6, "gap_type": "indirect", "valence_top_at": "zone-boundary point k = (0.5, 0.5, −0.5)", "conduction_bottom_at": "zone-boundary point k = (0.5, 0, 0)", "least_direct_gap_eV": 3.95, "least_direct_gap_at": "zone-boundary point k = (0.5, 0, 0)", "band_gap_with_spin_orbit_eV": 3.59}, "ground_state": {"method": "r²SCAN+rVV10", "program": "dft", "energy_above_hull_meV_per_atom": 72, "band_gap_eV": 2.9, "magnetic_order": "none"}, "notes_on_the_results": {"notes": ["The gap with spin–orbit coupling is HSE06's, less the 0.01 eV that the coupling takes from the gap in r²SCAN on this structure.", "The remaining notes are on the crystal's structure and ground state.", "Its volume ends 6% smaller than in the measured structure from which it began. The calculation leaves out thermal and zero-point expansion."]}, "run_times": {"this_property": ["HSE06 single point with band energies (60 atoms, 18 k-points, bands at 7 k-points): 45 s on 16 vCPUs (Intel Xeon).", "r²SCAN single point, 2 runs (60 atoms): 7 s (18 k-points) and 31 s (80 k-points) on 16 vCPUs (Intel Xeon).", "r²SCAN single point with band energies, 2 runs (60 atoms, 18 k-points): 17 s (bands at 52 k-points) and 23 s (bands at 42 k-points) on 16 vCPUs (Intel Xeon).", "r²SCAN+SOC single point with band energies (60 atoms, 18 k-points, with a search for the band edges over many further k-points): 30 s on 16 vCPUs (Intel Xeon).", "Together these used 41 vCPU-minutes.", "Of these, the runs added for a study of the band edges with spin–orbit coupling (methods run: r²SCAN, r²SCAN+SOC) used 29 vCPU-minutes.", "A calculation may also rest on runs that weren't added for it."]}}